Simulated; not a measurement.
{"series": "on several surfaces: first In(NMe₂)₃ monomer binds at X–H and loses NMe₂ as HNMe₂; and in this step H₂O replaces the grafted group's NMe₂ with OH, releasing HNMe₂", "what_changes": "the surface", "about": "These values are gathered from the members' own records, and the series may have further members that aren't given here. A pair of members is compared in the methods that have both. The methods disagree on it if two put it in opposite orders, each by more than any stated margin, and it's otherwise too close to tell if one is within that margin. Signs are counted likewise. A percentage is null where the mean size is within the margin. Agreement between methods doesn't show that they're right.", "quantities": [{"quantity": "the barrier from the lowest earlier minimum on the surface to the saddle, in eV", "methods_and_checks": ["Plane-wave PAW DFT on slabs in the DFT code, with no zero-point terms. A learned potential proposed the structures, r²SCAN+rVV10 converged them, and any other method is a single point on those. This sort of step missed our check against measurements. Against 4 measured apparent activation energies, of silanes with silica's OH and of water with Al–CH₃, with zero-point terms added, r²SCAN+rVV10 was off by 0.27 eV on average (31% of their mean size), and too low in 2. On the same structures the error was 0.26 eV (30%) in HSE06-D3(BJ), 0.28 eV (33%) in rev-vdW-DF2, 0.48 eV (56%) in RPBE. Of 5 differences over 0.3 eV between those cases, r²SCAN+rVV10 had the right sign in 3, and was off by 0.45 eV (55%) on average. One reference was measured in supercritical CO₂, and one is our slope through two measured rates. No barrier of a metal precursor, or on a nitride, was checked. As a rough test of energies, one molecule's ligand exchanges in r²SCAN+rVV10 released this share of a whole cycle's measured heat, which includes the film's condensation: 72% for Al₂O₃. RPBE has no dispersion term, so can put a state that dispersion binds, as it does a large adsorbed molecule, far too high. The methods' agreement is therefore also counted without it."], "members": [{"member": "amorphous InGaZnO₄ with 6.9 OH per nm²", "note": "Its own record lists a doubt. It lies at whichever site of one amorphous patch its own search chose, so a difference from another member can be that of their sites.", "r²SCAN+rVV10": 0.35, "HSE06-D3(BJ)": 0.35, "rev-vdW-DF2": 0.35, "RPBE": 0.18}, {"member": "hydroxylated bixbyite In₂O₃(111), with 3.4 bridging OH per nm²", "note": "Its own record lists a doubt. It counts from the gas bound at another site.", "r²SCAN+rVV10": 0.77, "HSE06-D3(BJ)": 0.78, "rev-vdW-DF2": 0.63, "RPBE": 0.49, "ωB97M-V": 0.8}, {"member": "hydroxylated rutile SnO₂(110), with 4.7 terminal OH and 4.7 bridging OH per nm²", "note": "Its own record lists a doubt. A ligand on its prepared surface had taken a further hydrogen.", "r²SCAN+rVV10": 0.51, "HSE06-D3(BJ)": 0.49, "rev-vdW-DF2": 0.48, "RPBE": 0.3}, {"member": "hydroxylated wurtzite ZnO(0001), with 5.6 bridging OH per nm²", "note": "Its own record lists a doubt. Its barrier is out of a deeper well, in which a bond has already changed.", "r²SCAN+rVV10": 0.11, "HSE06-D3(BJ)": 0.18, "rev-vdW-DF2": 0.16, "RPBE": 0.35}, {"member": "hydroxylated β-Ga₂O₃(010), with 5.8 terminal OH and 5.8 bridging OH per nm²", "note": "Only a later part of the step has a saddle."}], "agreement": {"margin": 0.03, "all methods but RPBE": {"on_each_member's_sign": {"agree": 4, "disagree": 0}, "on_each_pair's_order": {"agree": 6, "disagree": 0}}, "all methods": {"on_each_member's_sign": {"agree": 4, "disagree": 0}, "on_each_pair's_order": {"agree": 4, "disagree": 2}}, "HSE06-D3(BJ) against r²SCAN+rVV10": {"on_each_member's_sign": {"agree": 4, "disagree": 0}, "on_each_pair's_order": {"agree": 6, "disagree": 0}, "mean_difference": 0.015, "mean_absolute_difference_as_percent_of_the_mean_size": 5.7, "mean_absolute_difference_in_changes_between_members_as_percent_of_their_mean_size": 13.1}, "rev-vdW-DF2 against r²SCAN+rVV10": {"on_each_member's_sign": {"agree": 4, "disagree": 0}, "on_each_pair's_order": {"agree": 6, "disagree": 0}, "mean_difference": -0.03, "mean_absolute_difference_as_percent_of_the_mean_size": 12.6, "mean_absolute_difference_in_changes_between_members_as_percent_of_their_mean_size": 28.0}, "RPBE against r²SCAN+rVV10": {"on_each_member's_sign": {"agree": 4, "disagree": 0}, "on_each_pair's_order": {"agree": 4, "disagree": 2}, "mean_difference": -0.105, "mean_absolute_difference_as_percent_of_the_mean_size": 51.7, "mean_absolute_difference_in_changes_between_members_as_percent_of_their_mean_size": 74.8}}}, {"quantity": "the largest rise on the whole way from the reactants to the products, any desorption included, in eV", "methods_and_checks": ["Plane-wave PAW DFT on slabs in the DFT code, with no zero-point terms. A learned potential proposed the structures, r²SCAN+rVV10 converged them, and any other method is a single point on those. This sort of step missed our check against measurements. Against 4 measured apparent activation energies, of silanes with silica's OH and of water with Al–CH₃, with zero-point terms added, r²SCAN+rVV10 was off by 0.27 eV on average (31% of their mean size), and too low in 2. On the same structures the error was 0.26 eV (30%) in HSE06-D3(BJ), 0.28 eV (33%) in rev-vdW-DF2, 0.48 eV (56%) in RPBE. Of 5 differences over 0.3 eV between those cases, r²SCAN+rVV10 had the right sign in 3, and was off by 0.45 eV (55%) on average. One reference was measured in supercritical CO₂, and one is our slope through two measured rates. No barrier of a metal precursor, or on a nitride, was checked. As a rough test of energies, one molecule's ligand exchanges in r²SCAN+rVV10 released this share of a whole cycle's measured heat, which includes the film's condensation: 72% for Al₂O₃. RPBE has no dispersion term, so can put a state that dispersion binds, as it does a large adsorbed molecule, far too high. The methods' agreement is therefore also counted without it."], "members": [{"member": "amorphous InGaZnO₄ with 6.9 OH per nm²", "note": "Its own record lists a doubt. It lies at whichever site of one amorphous patch its own search chose, so a difference from another member can be that of their sites.", "r²SCAN+rVV10": 1.48, "HSE06-D3(BJ)": 1.37, "rev-vdW-DF2": 1.31, "RPBE": 0.67}, {"member": "hydroxylated bixbyite In₂O₃(111), with 3.4 bridging OH per nm²", "note": "Its own record lists a doubt. It counts from the gas bound at another site.", "r²SCAN+rVV10": 1.23, "HSE06-D3(BJ)": 1.2, "rev-vdW-DF2": 1.08, "RPBE": 0.49, "ωB97M-V": 1.15}, {"member": "hydroxylated rutile SnO₂(110), with 4.7 terminal OH and 4.7 bridging OH per nm²", "note": "Its own record lists a doubt. A ligand on its prepared surface had taken a further hydrogen.", "r²SCAN+rVV10": 0.9, "HSE06-D3(BJ)": 0.8, "rev-vdW-DF2": 0.76, "RPBE": 0.3}, {"member": "hydroxylated wurtzite ZnO(0001), with 5.6 bridging OH per nm²", "note": "Its own record lists a doubt. Its barrier is out of a deeper well, in which a bond has already changed.", "r²SCAN+rVV10": 1.44, "HSE06-D3(BJ)": 1.51, "rev-vdW-DF2": 1.4, "RPBE": 0.91}, {"member": "hydroxylated β-Ga₂O₃(010), with 5.8 terminal OH and 5.8 bridging OH per nm²", "note": "Only a later part of the step has a saddle."}], "agreement": {"margin": 0.03, "all methods but RPBE": {"on_each_member's_sign": {"agree": 4, "disagree": 0}, "on_each_pair's_order": {"agree": 5, "disagree": 1}}, "all methods": {"on_each_member's_sign": {"agree": 4, "disagree": 0}, "on_each_pair's_order": {"agree": 5, "disagree": 1}}, "HSE06-D3(BJ) against r²SCAN+rVV10": {"on_each_member's_sign": {"agree": 4, "disagree": 0}, "on_each_pair's_order": {"agree": 5, "disagree": 1}, "mean_difference": -0.0425, "mean_absolute_difference_as_percent_of_the_mean_size": 6.1, "mean_absolute_difference_in_changes_between_members_as_percent_of_their_mean_size": 31.3}, "rev-vdW-DF2 against r²SCAN+rVV10": {"on_each_member's_sign": {"agree": 4, "disagree": 0}, "on_each_pair's_order": {"agree": 5, "disagree": 1}, "mean_difference": -0.125, "mean_absolute_difference_as_percent_of_the_mean_size": 9.9, "mean_absolute_difference_in_changes_between_members_as_percent_of_their_mean_size": 20.5}, "RPBE against r²SCAN+rVV10": {"on_each_member's_sign": {"agree": 4, "disagree": 0}, "on_each_pair's_order": {"agree": 5, "disagree": 1}, "mean_difference": -0.67, "mean_absolute_difference_as_percent_of_the_mean_size": 53.1, "mean_absolute_difference_in_changes_between_members_as_percent_of_their_mean_size": 50.3}}}, {"quantity": "the saddle's energy from the gas, in eV", "methods_and_checks": ["Plane-wave PAW DFT on slabs in the DFT code, with no zero-point terms. A learned potential proposed the structures, r²SCAN+rVV10 converged them, and any other method is a single point on those. This sort of step missed our check against measurements. Against 4 measured apparent activation energies, of silanes with silica's OH and of water with Al–CH₃, with zero-point terms added, r²SCAN+rVV10 was off by 0.27 eV on average (31% of their mean size), and too low in 2. On the same structures the error was 0.26 eV (30%) in HSE06-D3(BJ), 0.28 eV (33%) in rev-vdW-DF2, 0.48 eV (56%) in RPBE. Of 5 differences over 0.3 eV between those cases, r²SCAN+rVV10 had the right sign in 3, and was off by 0.45 eV (55%) on average. One reference was measured in supercritical CO₂, and one is our slope through two measured rates. No barrier of a metal precursor, or on a nitride, was checked. As a rough test of energies, one molecule's ligand exchanges in r²SCAN+rVV10 released this share of a whole cycle's measured heat, which includes the film's condensation: 72% for Al₂O₃. RPBE has no dispersion term, so can put a state that dispersion binds, as it does a large adsorbed molecule, far too high. The methods' agreement is therefore also counted without it."], "members": [{"member": "amorphous InGaZnO₄ with 6.9 OH per nm²", "note": "Its own record lists a doubt. It lies at whichever site of one amorphous patch its own search chose, so a difference from another member can be that of their sites.", "r²SCAN+rVV10": -0.37, "HSE06-D3(BJ)": -0.31, "rev-vdW-DF2": -0.29, "RPBE": -0.1}, {"member": "hydroxylated bixbyite In₂O₃(111), with 3.4 bridging OH per nm²", "note": "Its own record lists a doubt.", "r²SCAN+rVV10": -0.56, "HSE06-D3(BJ)": -0.44, "rev-vdW-DF2": -0.5, "RPBE": -0.16, "ωB97M-V": -0.48}, {"member": "hydroxylated rutile SnO₂(110), with 4.7 terminal OH and 4.7 bridging OH per nm²", "note": "Its own record lists a doubt. A ligand on its prepared surface had taken a further hydrogen.", "r²SCAN+rVV10": -0.51, "HSE06-D3(BJ)": -0.39, "rev-vdW-DF2": -0.44, "RPBE": -0.06}, {"member": "hydroxylated wurtzite ZnO(0001), with 5.6 bridging OH per nm²", "note": "Its own record lists a doubt. Its barrier is out of a deeper well, in which a bond has already changed.", "r²SCAN+rVV10": -1.14, "HSE06-D3(BJ)": -0.98, "rev-vdW-DF2": -1.0, "RPBE": -0.26}, {"member": "hydroxylated β-Ga₂O₃(010), with 5.8 terminal OH and 5.8 bridging OH per nm²", "note": "Only a later part of the step has a saddle."}], "agreement": {"margin": 0.03, "all methods but RPBE": {"on_each_member's_sign": {"agree": 4, "disagree": 0}, "on_each_pair's_order": {"agree": 6, "disagree": 0}}, "all methods": {"on_each_member's_sign": {"agree": 4, "disagree": 0}, "on_each_pair's_order": {"agree": 5, "disagree": 1}}, "HSE06-D3(BJ) against r²SCAN+rVV10": {"on_each_member's_sign": {"agree": 4, "disagree": 0}, "on_each_pair's_order": {"agree": 6, "disagree": 0}, "mean_difference": 0.115, "mean_absolute_difference_as_percent_of_the_mean_size": 17.8, "mean_absolute_difference_in_changes_between_members_as_percent_of_their_mean_size": 12.7}, "rev-vdW-DF2 against r²SCAN+rVV10": {"on_each_member's_sign": {"agree": 4, "disagree": 0}, "on_each_pair's_order": {"agree": 6, "disagree": 0}, "mean_difference": 0.0875, "mean_absolute_difference_as_percent_of_the_mean_size": 13.6, "mean_absolute_difference_in_changes_between_members_as_percent_of_their_mean_size": 10.6}, "RPBE against r²SCAN+rVV10": {"on_each_member's_sign": {"agree": 4, "disagree": 0}, "on_each_pair's_order": {"agree": 5, "disagree": 1}, "mean_difference": 0.5, "mean_absolute_difference_as_percent_of_the_mean_size": 77.5, "mean_absolute_difference_in_changes_between_members_as_percent_of_their_mean_size": 79.7}}}, {"quantity": "the adsorption energy, in eV", "methods_and_checks": ["Plane-wave PAW DFT on slabs in the DFT code, with no zero-point terms. A learned potential proposed the structures, r²SCAN+rVV10 converged them, and any other method is a single point on those. This sort of step missed our check against measurements. Against 4 measured apparent activation energies, of silanes with silica's OH and of water with Al–CH₃, with zero-point terms added, r²SCAN+rVV10 was off by 0.27 eV on average (31% of their mean size), and too low in 2. On the same structures the error was 0.26 eV (30%) in HSE06-D3(BJ), 0.28 eV (33%) in rev-vdW-DF2, 0.48 eV (56%) in RPBE. Of 5 differences over 0.3 eV between those cases, r²SCAN+rVV10 had the right sign in 3, and was off by 0.45 eV (55%) on average. One reference was measured in supercritical CO₂, and one is our slope through two measured rates. No barrier of a metal precursor, or on a nitride, was checked. As a rough test of energies, one molecule's ligand exchanges in r²SCAN+rVV10 released this share of a whole cycle's measured heat, which includes the film's condensation: 72% for Al₂O₃. RPBE has no dispersion term, so can put a state that dispersion binds, as it does a large adsorbed molecule, far too high. The methods' agreement is therefore also counted without it."], "members": [{"member": "amorphous InGaZnO₄ with 6.9 OH per nm²", "note": "Its own record lists a doubt. It lies at whichever site of one amorphous patch its own search chose, so a difference from another member can be that of their sites.", "r²SCAN+rVV10": -0.72, "HSE06-D3(BJ)": -0.67, "rev-vdW-DF2": -0.64, "RPBE": -0.28}, {"member": "hydroxylated bixbyite In₂O₃(111), with 3.4 bridging OH per nm²", "note": "Its own record lists a doubt.", "r²SCAN+rVV10": -1.33, "HSE06-D3(BJ)": -1.22, "rev-vdW-DF2": -1.13, "RPBE": -0.65, "ωB97M-V": -1.28}, {"member": "hydroxylated rutile SnO₂(110), with 4.7 terminal OH and 4.7 bridging OH per nm²", "note": "Its own record lists a doubt. A ligand on its prepared surface had taken a further hydrogen.", "r²SCAN+rVV10": -1.01, "HSE06-D3(BJ)": -0.89, "rev-vdW-DF2": -0.92, "RPBE": -0.36}, {"member": "hydroxylated wurtzite ZnO(0001), with 5.6 bridging OH per nm²", "note": "Its own record lists a doubt. In its adsorbed state a bond of the surface's own has already changed. Its barrier is out of a deeper well, in which a bond has already changed.", "r²SCAN+rVV10": -1.24, "HSE06-D3(BJ)": -1.17, "rev-vdW-DF2": -1.15, "RPBE": -0.61}, {"member": "hydroxylated β-Ga₂O₃(010), with 5.8 terminal OH and 5.8 bridging OH per nm²", "note": "Its own record lists a doubt. Its path starts with one bond already parted, for which no saddle was located. Its largest rise ends at a product far above its lowest. Its barrier is out of a deeper well, in which a bond has already changed.", "r²SCAN+rVV10": -0.84, "HSE06-D3(BJ)": -0.67, "rev-vdW-DF2": -0.71, "RPBE": 0.04, "ωB97M-V": -0.74}], "agreement": {"margin": 0.03, "all methods but RPBE": {"on_each_member's_sign": {"agree": 5, "disagree": 0}, "on_each_pair's_order": {"agree": 8, "disagree": 0, "too_close_to_tell": 2}}, "all methods": {"on_each_member's_sign": {"agree": 4, "disagree": 1}, "on_each_pair's_order": {"agree": 8, "disagree": 1, "too_close_to_tell": 1}}, "HSE06-D3(BJ) against r²SCAN+rVV10": {"on_each_member's_sign": {"agree": 5, "disagree": 0}, "on_each_pair's_order": {"agree": 9, "disagree": 0, "too_close_to_tell": 1}, "mean_difference": 0.104, "mean_absolute_difference_as_percent_of_the_mean_size": 10.1, "mean_absolute_difference_in_changes_between_members_as_percent_of_their_mean_size": 17.9}, "rev-vdW-DF2 against r²SCAN+rVV10": {"on_each_member's_sign": {"agree": 5, "disagree": 0}, "on_each_pair's_order": {"agree": 9, "disagree": 0, "too_close_to_tell": 1}, "mean_difference": 0.118, "mean_absolute_difference_as_percent_of_the_mean_size": 11.5, "mean_absolute_difference_in_changes_between_members_as_percent_of_their_mean_size": 17.3}, "ωB97M-V against r²SCAN+rVV10": {"on_each_member's_sign": {"agree": 2, "disagree": 0}, "on_each_pair's_order": {"agree": 1, "disagree": 0}, "mean_difference": 0.075, "mean_absolute_difference_as_percent_of_the_mean_size": 6.9, "mean_absolute_difference_in_changes_between_members_as_percent_of_their_mean_size": 10.2}, "RPBE against r²SCAN+rVV10": {"on_each_member's_sign": {"agree": 4, "disagree": 1}, "on_each_pair's_order": {"agree": 9, "disagree": 1}, "mean_difference": 0.656, "mean_absolute_difference_as_percent_of_the_mean_size": 63.8, "mean_absolute_difference_in_changes_between_members_as_percent_of_their_mean_size": 57.4}}}, {"quantity": "the reaction energy, in eV", "methods_and_checks": ["Plane-wave PAW DFT on slabs in the DFT code, with no zero-point terms. A learned potential proposed the structures, r²SCAN+rVV10 converged them, and any other method is a single point on those. This sort of step missed our check against measurements. Against 4 measured apparent activation energies, of silanes with silica's OH and of water with Al–CH₃, with zero-point terms added, r²SCAN+rVV10 was off by 0.27 eV on average (31% of their mean size), and too low in 2. On the same structures the error was 0.26 eV (30%) in HSE06-D3(BJ), 0.28 eV (33%) in rev-vdW-DF2, 0.48 eV (56%) in RPBE. Of 5 differences over 0.3 eV between those cases, r²SCAN+rVV10 had the right sign in 3, and was off by 0.45 eV (55%) on average. One reference was measured in supercritical CO₂, and one is our slope through two measured rates. No barrier of a metal precursor, or on a nitride, was checked. As a rough test of energies, one molecule's ligand exchanges in r²SCAN+rVV10 released this share of a whole cycle's measured heat, which includes the film's condensation: 72% for Al₂O₃. RPBE has no dispersion term, so can put a state that dispersion binds, as it does a large adsorbed molecule, far too high. The methods' agreement is therefore also counted without it."], "members": [{"member": "amorphous InGaZnO₄ with 6.9 OH per nm²", "note": "Its own record lists a doubt. It lies at whichever site of one amorphous patch its own search chose, so a difference from another member can be that of their sites.", "r²SCAN+rVV10": -0.31, "HSE06-D3(BJ)": -0.23, "rev-vdW-DF2": -0.26, "RPBE": -0.63}, {"member": "hydroxylated bixbyite In₂O₃(111), with 3.4 bridging OH per nm²", "note": "Its own record lists a doubt.", "r²SCAN+rVV10": -0.16, "HSE06-D3(BJ)": -0.09, "rev-vdW-DF2": -0.1, "RPBE": -0.4, "ωB97M-V": -0.19}, {"member": "hydroxylated rutile SnO₂(110), with 4.7 terminal OH and 4.7 bridging OH per nm²", "note": "Its own record lists a doubt. A ligand on its prepared surface had taken a further hydrogen. In RPBE another of its products lies lower.", "r²SCAN+rVV10": -0.49, "HSE06-D3(BJ)": -0.27, "rev-vdW-DF2": -0.35, "RPBE": -0.52}, {"member": "hydroxylated wurtzite ZnO(0001), with 5.6 bridging OH per nm²", "note": "Its own record lists a doubt. Its barrier is out of a deeper well, in which a bond has already changed.", "r²SCAN+rVV10": -0.39, "HSE06-D3(BJ)": -0.34, "rev-vdW-DF2": -0.35, "RPBE": -0.53}, {"member": "hydroxylated β-Ga₂O₃(010), with 5.8 terminal OH and 5.8 bridging OH per nm²", "note": "Its own record lists a doubt. Its largest rise ends at a product far above its lowest. Its barrier is out of a deeper well, in which a bond has already changed.", "r²SCAN+rVV10": -0.7, "HSE06-D3(BJ)": -0.68, "rev-vdW-DF2": -0.66, "RPBE": -1.34, "ωB97M-V": -0.65}], "agreement": {"margin": 0.03, "all methods but RPBE": {"on_each_member's_sign": {"agree": 5, "disagree": 0}, "on_each_pair's_order": {"agree": 9, "disagree": 1}}, "all methods": {"on_each_member's_sign": {"agree": 5, "disagree": 0}, "on_each_pair's_order": {"agree": 7, "disagree": 3}}, "HSE06-D3(BJ) against r²SCAN+rVV10": {"on_each_member's_sign": {"agree": 5, "disagree": 0}, "on_each_pair's_order": {"agree": 9, "disagree": 1}, "mean_difference": 0.088, "mean_absolute_difference_as_percent_of_the_mean_size": 21.5, "mean_absolute_difference_in_changes_between_members_as_percent_of_their_mean_size": 34.1}, "rev-vdW-DF2 against r²SCAN+rVV10": {"on_each_member's_sign": {"agree": 5, "disagree": 0}, "on_each_pair's_order": {"agree": 9, "disagree": 0, "too_close_to_tell": 1}, "mean_difference": 0.066, "mean_absolute_difference_as_percent_of_the_mean_size": 16.1, "mean_absolute_difference_in_changes_between_members_as_percent_of_their_mean_size": 17.5}, "ωB97M-V against r²SCAN+rVV10": {"on_each_member's_sign": {"agree": 2, "disagree": 0}, "on_each_pair's_order": {"agree": 1, "disagree": 0}, "mean_difference": 0.01, "mean_absolute_difference_as_percent_of_the_mean_size": 9.3, "mean_absolute_difference_in_changes_between_members_as_percent_of_their_mean_size": 14.8}, "RPBE against r²SCAN+rVV10": {"on_each_member's_sign": {"agree": 5, "disagree": 0}, "on_each_pair's_order": {"agree": 7, "disagree": 2, "too_close_to_tell": 1}, "mean_difference": -0.274, "mean_absolute_difference_as_percent_of_the_mean_size": 66.8, "mean_absolute_difference_in_changes_between_members_as_percent_of_their_mean_size": 111.1}}}]}